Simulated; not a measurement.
{"formula": "SrIrPtGe2", "space_group": "P4/nmm", "property": "Mössbauer parameters", "of": {"nucleus": "193Ir"}, "method": {"name": "r²SCAN", "program": "our DFT code", "known_error": "These runs use's own PAW data, which differ from the ground state's."}, "notes": ["Spin–orbit coupling is left out, which can move the gradients at and beside Ir and Pt. In our tests it moved some heavy elements' by next to nothing, and Bi's in Bi₂Se₃ by over half."], "values": {"sites": {"Ir": {"isomer_shift_mm_per_s": -0.57, "quadrupole_splitting_mm_per_s": 1.26, "Vzz_1e21_V_per_m2": 8.17, "asymmetry": 0, "Vzz_axis": "along c"}}}, "structure": {"origin_choice": 2, "cell": {"a": 4.291, "c": 10.394}, "sites": [["Sr", "2c", 0.25, 0.25, 0.251], ["Ir", "2a", 0.75, 0.25, 0], ["Pt", "2c", 0.25, 0.25, 0.6276], ["Ge", "2b", 0.75, 0.25, 0.5], ["Ge", "2c", 0.25, 0.25, 0.8768]], "relaxed_in": "r²SCAN", "starting_structure": "a guess, made by putting other elements into another crystal's structure, and relaxing or resizing it with learned potentials"}, "ground_state": {"method": "r²SCAN", "program": "our DFT code", "energy_above_hull_meV_per_atom": 0, "magnetic_order": "none"}, "repeats": [{"of": "a Mössbauer calculation", "report": ["Mössbauer parameters of ¹⁹³Ir, by VASP in r²SCAN, for the crystal at rest and without moments. Every atom is held where it was in our DFT code's calculation of the quadrupole splitting.", "Ir: quadrupole splitting +2.74 mm/s, from Vzz = +17.8 along c and η = 0.", "Vzz is in 10²¹ V/m², and the splitting is for Q = +751 mb.", "Spin–orbit coupling is left out, which can move the gradients at and beside Ir and Pt.", "By ABINIT in r²SCAN, with every atom held where it was in our DFT code's calculation, the isomer shift of ¹⁹³Ir is −0.57 mm/s at Ir. ABINIT freezes the core electrons, so it has a straight-line calibration of its own, which misses 7 measured sites by 0.18 mm/s on average.", "ABINIT's shift is for our DFT code's structure, and comes from a line of its own, fitted to nearly the same measured crystals. The number of sites follows from the structure, which the repeat holds, so it isn't checked.", "In our repeats of about 150 crystals, VASP's gradients of over 10²¹ V/m² at Os to Hg differed in size from those of our DFT code by a median 19%, and were the larger four times in five."]}], "notes_on_the_results": {"notes": ["The parameters are for atoms at rest. Velocities are for the γ ray of 73 keV. The splitting has the sign of eQVzz, for the ground level's tabulated quadrupole moment Q of +751 mb (Stone, IAEA, INDC(NDS)-0833, 2021).", "By Löwdin's projections in our DFT code, Ir's d orbitals hold 8.10 electrons, and dxy + dx²−y² − (dxz + dyz)/2 − dz² is −0.26, with z along the axis of Vzz. These counts move charge from anions to cations, so they compare only between sites with like neighbours, and to about 0.03 electron. A positive imbalance makes Vzz more positive, but uneven p orbitals, which aren't counted, often outweigh it.", "The isomer shift is against Ir metal, from the density at the nucleus by a straight line that is fitted to the measured shifts of 7 sites. So few sites make the known error itself unsure, and five of them are complex ions, which we calculated in salts of our own choice."]}, "run_times": {"this_property": ["Our DFT code, r²SCAN single point with electric field gradients (10 atoms, 2,048 k-points): 3.0 min on 4 vCPUs (Intel Xeon).", "Our DFT code, r²SCAN single point with electric field gradients on a coarser k-mesh as a check (10 atoms, 968 k-points): 28 s on 4 vCPUs (Intel Xeon).", "Our DFT code, r²SCAN single point (10 atoms, 486 k-points): 28 s on 4 vCPUs (AMD EPYC).", "Together these used 16 vCPU-minutes."]}}